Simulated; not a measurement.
{"formula": "Fe5B2P", "space_group": "I4/mcm", "property": "surface energy and work function", "of": {"face": "(0 0 1)", "termination": "half a plane of P, with 2 Fe at 1.14 Å beneath it as cut"}, "method": {"name": "r²SCAN on a slab", "program": "dft", "known_error": "In our r²SCAN tests on four faces of Fe and Ni, work functions were 0.25 to 1.0 eV too low, and Fe's mean surface energy matched measurement; other magnets' are untested."}, "notes": ["The slab was started in the crystal's magnetic order, and no other was tried at the face.", "The surface stress is rough: in our test on one face of a metal, it went from 0.8 to 1.9 N/m with the mesh and the thickness.", "The moments are sizes, for each element's outermost atoms, however deep those lie. Each is within a sphere whose radius is about 0.4 of its atom's shortest bond, so a change in that bond at the face changes the value by that alone.", "The cut leaves half of one plane on each side, and a face that ends in a whole plane can have very different values.", "The cut breaks 33.2 Fe–P (2.34 to 2.57 Å) and 13.3 Fe–Fe (2.60 Å) bonds per nm², for the two new faces together.", "The slab is bare and stoichiometric. A learned potential (PET-OMat) chose its cut and starting positions, from which r²SCAN relaxed it. A reconstruction may have been missed, and no other thickness was tried.", "The remaining notes are on the crystal's structure and ground state.", "r²SCAN can give a metal moments that are too large, or that the real one lacks, and can choose the wrong order."], "structure": {"cell": {"a": 5.491, "c": 10.279}, "sites": [["Fe", "4c", 0, 0, 0], ["Fe", "16l", 0.1705, 0.6705, 0.1389], ["B", "8h", 0.3837, 0.8837, 0], ["P", "4a", 0, 0, 0.25]], "relaxed_in": "r²SCAN", "starting_structure": "a measured one from the Crystallography Open Database", "slab": {"atoms": 32, "thickness_A": 10.3, "surface_cell": {"a": 5.49, "b": 5.49, "gamma": 90.0}}}, "values": {"surface_energy_J_per_m2": 1.78, "work_function_eV": 4.84, "tensile_surface_stress_averaged_over_directions_N_per_m": 1.2, "outer_atoms_move_out_from_slab_middle_A": {"P": -0.07}, "moment_within_spheres_of_topmost_atoms_μB": {"Fe": 2.29}, "their_moment_within_spheres_in_the_crystal_μB": {"Fe": 2.22}}, "ground_state": {"method": "r²SCAN", "program": "dft", "energy_above_hull_meV_per_atom": 0, "magnetic_order": "ferromagnetic"}, "notes_on_the_results": {"notes": ["Another cut of this face gives 1.93 J/m², as the mean of its two sides."]}, "run_times": {"this_property": ["The learned potential PET-OMat, first guess at the structure, which DFT may not use (16 atoms): 12 s on 4 vCPUs (AMD EPYC).", "The learned potential PET-OMat, screening and relaxations of candidate slabs, 3 runs (at most 96 atoms): from 55 s (1 face) to 2.9 min (13 faces) on 16 vCPUs, summing to 5.3 min.", "r²SCAN relaxation in a fixed cell (32 atoms, 49 k-points, spin-polarised, cell with vacuum, 5 steps): 77 s on 4 vCPUs (AMD EPYC 9R45).", "r²SCAN relaxation in a fixed cell (32 atoms, 49 k-points, spin-polarised, cell with vacuum, 5 steps): 31 s on 16 vCPUs (AMD EPYC).", "r²SCAN single point, 3 runs (spin-polarised): from 70 s (32 atoms, 100 k-points, cell with vacuum) to 86 s (16 atoms, 1,300 k-points) on 16 vCPUs (AMD EPYC), summing to 3.9 min.", "r²SCAN relaxation in a fixed cell, 3 runs (spin-polarised, cell with vacuum): from 88 s (48 atoms, 36 k-points, 5 steps) to 6.7 min (96 atoms, 28 k-points, 7 steps) on 16 vCPUs (AMD EPYC), summing to 11 min.", "r²SCAN single point, 6 runs (spin-polarised): from 72 s (16 atoms, 1,260 k-points) to 6.0 min (96 atoms, 50 k-points, cell with vacuum) on 16 vCPUs, summing to 15 min.", "Together these used 9.7 vCPU-hours.", "These runs were for 5 cuts of its faces together."]}}